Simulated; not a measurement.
{"formula": "Ag3(CO3)2", "space_group": "P-1", "property": "phonon spectrum", "method": {"name": "harmonic phonons by finite displacements in r²SCAN+rVV10", "program": "The DFT code for the forces and phonopy 4.13 for the interpolation, with our own scripts for the force constants and sums", "known_error": "In our tests of r²SCAN on magnetic insulators, mostly with a U, the highest optical frequency at Γ, without any longitudinal shift, was typically 1% from the measured one and at worst 35% (17 crystals), and the entropy, which lacks the spins' part, up to 22% too low (4)."}, "notes": ["The force constants are from frozen waves at 12 distinct wavevectors, on a superlattice that is at least 9 Å across. The softest waves were calculated again with more k-points.", "The band gap in r²SCAN+rVV10 is too small for Born charges, so the LO–TO splitting is left out near Γ, and the top of each band of modes may be too low. So may the highest frequency, and any gap between the bands may be too wide or not be real.", "The sums over the modes are given whether or not the crystal survives to each temperature, and leave out anharmonicity, thermal expansion and the spins' part.", "An instability between the calculated wavevectors could be missed, as could a weak one to a uniform strain.", "The Debye temperature is that of a Debye spectrum with the same mean frequency, and can lie far from the usual one, which rests on the sound waves.", "Wavevectors q are in the reciprocal axes of the conventional cell.", "The remaining notes are on the crystal's structure and ground state.", "r²SCAN+rVV10 can choose the wrong magnetic order, or give one to a crystal that really has none."], "caution": "Some of these results are doubtful; see the notes after them.", "values": {"has_imaginary_modes": null, "highest_frequency_cm-1": 1505, "optical_frequencies_at_gamma_cm-1": [33, 54, 67, 91, 100, 113, 139, 140, 159, 172, 182, 192, 198, 249, 265, 294, 318, 349, 682, 683, 733, 734, 786, 786, 1057, 1065, 1348, 1364, 1480, 1503], "frequencies_at_zone_boundary_cm-1": {"q = (0, 0, 1/2)": [10, 22, 34, 46, 64, 72, 90, 101, 109, 140, 159, 164, 177, 177, 194, 196, 204, 271, 288, 338, 358, 677, 687, 721, 746, 786, 786, 1063, 1064, 1353, 1359, 1498, 1502], "q = (0, 1/2, 0)": [16, 31, 54, 58, 77, 83, 91, 102, 118, 142, 155, 157, 177, 180, 184, 213, 226, 258, 293, 331, 348, 681, 682, 727, 735, 786, 786, 1058, 1063, 1380, 1388, 1488, 1503], "q = (0, 1/2, 1/2)": [27, 33, 40, 58, 61, 87, 95, 112, 113, 139, 157, 162, 166, 178, 187, 220, 236, 249, 292, 316, 356, 674, 688, 722, 740, 785, 786, 1054, 1066, 1372, 1386, 1494, 1495], "q = (1/2, 0, 1/2)": [30, 52, 64, 66, 86, 98, 108, 132, 147, 150, 166, 177, 186, 215, 225, 227, 241, 253, 295, 313, 364, 677, 689, 720, 737, 806, 806, 1053, 1065, 1350, 1353, 1466, 1469], "q = (1/2, 1/2, 0)": [33, 39, 55, 56, 72, 94, 108, 131, 132, 144, 159, 184, 202, 204, 219, 232, 236, 268, 288, 314, 347, 681, 683, 730, 731, 805, 805, 1056, 1062, 1361, 1367, 1464, 1468], "q = (1/2, 1/2, 1/2)": [38, 46, 56, 67, 74, 91, 109, 132, 134, 151, 168, 192, 194, 201, 207, 219, 238, 271, 287, 322, 355, 677, 687, 719, 741, 805, 805, 1058, 1062, 1364, 1364, 1467, 1469], "q = (1/2, 0, 0)": [43, 56, 65, 72, 79, 90, 101, 138, 146, 154, 167, 177, 193, 198, 217, 233, 239, 257, 303, 324, 355, 683, 683, 726, 733, 806, 806, 1058, 1062, 1352, 1356, 1468, 1469]}, "dispersion_cm-1": {"(ζ, 0, 0)": {"ζ = 0": [0, 0, 0, 33, 54, 67, 91, 100, 113, 139, 140, 159, 172, 182, 192, 198, 249, 265, 294, 318, 349, 682, 683, 733, 734, 786, 786, 1057, 1065, 1348, 1364, 1480, 1503], "ζ = 1/4": [33, 43, 51, 63, 65, 80, 111, 117, 131, 139, 162, 171, 189, 191, 204, 210, 236, 262, 299, 322, 352, 683, 683, 729, 733, 797, 798, 1057, 1063, 1354, 1361, 1472, 1486], "ζ = 1/2": [43, 56, 65, 72, 79, 90, 101, 138, 146, 154, 167, 177, 193, 198, 217, 233, 239, 257, 303, 324, 355, 683, 683, 726, 733, 806, 806, 1058, 1062, 1352, 1356, 1468, 1469]}, "(0, ζ, 0)": {"ζ = 0": [0, 0, 0, 33, 54, 67, 91, 100, 113, 139, 140, 159, 172, 182, 192, 198, 249, 265, 294, 318, 349, 682, 683, 733, 734, 786, 786, 1057, 1065, 1348, 1364, 1480, 1503], "ζ = 1/4*": [21, 26, 35, 58, 66, 70, 87, 108, 116, 122, 157, 168, 177, 182, 186, 200, 234, 264, 293, 326, 347, 682, 683, 729, 735, 786, 786, 1058, 1064, 1364, 1376, 1484, 1503], "ζ = 1/2": [16, 31, 54, 58, 77, 83, 91, 102, 118, 142, 155, 157, 177, 180, 184, 213, 226, 258, 293, 331, 348, 681, 682, 727, 735, 786, 786, 1058, 1063, 1380, 1388, 1488, 1503]}, "(0, 0, ζ)": {"ζ = 0": [0, 0, 0, 33, 54, 67, 91, 100, 113, 139, 140, 159, 172, 182, 192, 198, 249, 265, 294, 318, 349, 682, 683, 733, 734, 786, 786, 1057, 1065, 1348, 1364, 1480, 1503], "ζ = 1/4*": [6, 19, 28, 48, 58, 62, 89, 101, 116, 139, 147, 160, 172, 180, 192, 198, 226, 272, 288, 330, 353, 679, 686, 725, 742, 786, 786, 1060, 1065, 1350, 1362, 1488, 1504], "ζ = 1/2": [10, 22, 34, 46, 64, 72, 90, 101, 109, 140, 159, 164, 177, 177, 194, 196, 204, 271, 288, 338, 358, 677, 687, 721, 746, 786, 786, 1063, 1064, 1353, 1359, 1498, 1502]}}, "density_of_states": {"bin_width_cm-1": 100, "percent_of_modes": [19, 24, 15, 6, 0, 0, 6, 10, 2, 0, 6, 0, 0, 6, 6, 0]}, "mean_frequency_cm-1": 474, "mean_frequency_by_element_cm-1": {"Ag": 110, "C": 968, "O": 491}, "debye_temperature_of_the_mean_frequency_K": 909, "widest_gap_cm-1": 310, "branch_groups": [{"branches": 18, "range_cm-1": [0, 273], "kinetic_energy_percent": {"O": 48, "Ag": 46}}, {"branches": 1, "range_cm-1": [283, 303], "kinetic_energy_percent": {"O": 75, "Ag": 19}}, {"branches": 1, "range_cm-1": [312, 339], "kinetic_energy_percent": {"O": 52, "Ag": 39}}, {"branches": 1, "range_cm-1": [346, 364], "kinetic_energy_percent": {"O": 84, "Ag": 12}}, {"branches": 2, "range_cm-1": [674, 689], "kinetic_energy_percent": {"O": 94}}, {"branches": 2, "range_cm-1": [719, 746], "kinetic_energy_percent": {"O": 90}}, {"branches": 2, "range_cm-1": [785, 806], "kinetic_energy_percent": {"C": 79, "O": 21}}, {"branches": 2, "range_cm-1": [1053, 1066], "kinetic_energy_percent": {"O": 98}}, {"branches": 2, "range_cm-1": [1348, 1388], "kinetic_energy_percent": {"C": 71, "O": 29}}, {"branches": 2, "range_cm-1": [1464, 1505], "kinetic_energy_percent": {"C": 72, "O": 28}}], "zero_point_energy_meV_per_atom": 88.2, "vibrational_free_energy_meV_per_atom": {"50 K": 87, "100 K": 84, "200 K": 70, "298 K": 48, "600 K": -51, "1000 K": -232}, "vibrational_entropy_J_per_K_mol_atoms": {"50 K": 3.9, "100 K": 9.3, "200 K": 18.0, "298 K": 24.3, "600 K": 37.7, "1000 K": 49.1}, "isochoric_heat_capacity_J_per_K_mol_atoms": {"50 K": 5.5, "100 K": 10.2, "200 K": 14.5, "298 K": 17.0, "600 K": 21.3, "1000 K": 23.3}, "isochoric_specific_heat_at_298_K_J_per_g_K": 0.422, "mean_on_site_force_constant_N_per_m": {"Ag": 124, "C": 830, "O": 374}, "rms_displacement_along_one_axis_at_298_K_Å": null, "rms_displacement_along_one_axis_at_0_K_Å": null, "rms_displacement_by_axis_at_298_K_Å": null}, "structure": {"cell": {"a": 3.223, "b": 4.593, "c": 9.39, "alpha": 92.77, "beta": 92.88, "gamma": 91.78}, "sites": [["Ag", "1a", 0, 0, 0], ["Ag", "2i", 0.2348, 0.2025, 0.5798], ["C", "2i", 0.2039, 0.2629, 0.2465], ["O", "2i", 0.0063, 0.01, 0.2386], ["O", "2i", 0.293, 0.3714, 0.1301], ["O", "2i", 0.3039, 0.3918, 0.3683]], "relaxed_in": "r²SCAN+rVV10", "starting_structure": "a calculated one from the Alexandria database"}, "ground_state": {"method": "r²SCAN+rVV10", "program": "dft", "energy_above_hull_meV_per_atom": 25, "magnetic_order": "antiferromagnetic"}, "notes_on_the_results": {"notes": ["With so small a gap the electrons are smeared by 0.15 eV, as a metal's are, which can put some of them across it.", "No mode is imaginary at the wavevectors that were calculated. Between them the interpolation dips to 19i cm⁻¹ in a few modes, which is probably its own error. Calculated directly at q = (1/5, −1/5, 0), where it gave 19i, the lowest mode is 20 cm⁻¹.", "The mode of 10 cm⁻¹ at q = (0, 0, 1/2) is within the calculation's noise of zero, and so might be imaginary.", "The zone's boundary is listed only where a wave doubles the cell. The softest mode there has 74% of its kinetic energy on Ag and 21% on O.", "The displacements are unsettled and may be far off, and the sums at 50 to 200 K are less sure than the rest, since they rest on the longest waves, which the interpolation makes too soft.", "The forces are those of its calculated antiferromagnetic order at 0 K.", "The dispersion's lines are in the reciprocal axes of the conventional cell, and run from Γ up to the wave that doubles the primitive cell. A point with * is interpolated, which is least sure for the lowest branches, and can make a real mode imaginary. On a superlattice under 10 Å across, a low mode with * can be off by half or more, as one was in our test of HfVGe. Here the interpolation may well make the lowest modes too soft. Without the LO–TO splitting, its longitudinal modes may be too low at ζ = 0, and any interpolated point is less sure.", "The remaining notes are on the crystal's structure and ground state.", "The crystal's relaxation began in space group C2/m with 11 atoms in the primitive cell, and didn't keep that symmetry.", "Against the structure on which the magnetic orders were first compared, the lowest one's relaxation strains the crystal by up to 24.7% and shifts atoms by up to 0.90 Å.", "In r²SCAN+rVV10, a gap as narrow as this crystal's is often half the real one, or less."]}, "run_times": {"this_property": ["r²SCAN+rVV10 single point, 340 runs (spin-polarised): from 53 s (22 atoms, 240 k-points) to 14 min (110 atoms, 48 k-points) on 16 vCPUs, summing to 28 h.", "phonopy, phonon spectrum and thermal properties from given force constants (11 atoms): 2 s on 4 vCPUs (AMD EPYC).", "phonopy, phonon density of states from given force constants (11 atoms): 2 s on 4 vCPUs (AMD EPYC).", "phonopy, phonon dispersion from given force constants (11 atoms): 2 s on 4 vCPUs (AMD EPYC).", "Together these used 447 vCPU-hours."]}}